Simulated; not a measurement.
{"formula": "Na5Li3Ti2S8", "space_group": "C2/c", "property": "effective masses", "method": {"name": "r²SCAN without spin–orbit coupling or phonons, as the bare bands' conductivity masses, averaged over each edge's carriers at 300 K", "program": "The DFT code and BoltzTraP2 26.3.1", "known_error": "We have no test on bands as narrow as its holes', whose masses depend strongly on the functional, and whose real carriers often hop as small polarons, while in our tests the electrons' masses of 12 semiconductors were 8% off HSE06's."}, "notes": ["A carrier's mass is the harmonic mean over directions.", "The distance to the next band is the least at one k-point, among the states within 0.1 eV of the edge.", "Coordinates of k are in the reciprocal axes of the conventional cell.", "The remaining notes are on the crystal's structure and ground state.", "The gap in r²SCAN is typically 20 to 30% too narrow, by our tests."], "values": {"electron_mass_mₑ": 2.7, "electron_masses_by_direction_mₑ": {"at 9° from a": 2.0, "along b": 3.0, "at 9° from the normal to the ab plane": 3.3}, "electron_density_of_states_mass_mₑ": 2.5, "effective_density_of_conduction_states_at_300_K_per_cm3": 9.8e+19, "conduction_bottom_at": "zone-boundary point k = (1, 0, 0)", "distance_to_the_next_conduction_band_eV": 0.04, "hole_mass_mₑ": 3.1, "hole_masses_by_direction_mₑ": {"at 8° from the normal to the bc plane": 1.5, "along b": 5.2, "at 8° from c": 8.7}, "hole_density_of_states_mass_mₑ": 3.3, "effective_density_of_valence_states_at_300_K_per_cm3": 1.5e+20, "valence_top_at": "Γ", "distance_to_the_next_valence_band_eV": 0.01}, "structure": {"cell": {"a": 17.586, "b": 9.64, "c": 12.101, "beta": 133.39}, "sites": [["Na", "4e", 0, 0.5082, 0.25], ["Na", "8f", 0.0998, 0.0139, 0.7345], ["Na", "8f", 0.1476, 0.2541, 0.5169], ["Li", "4c", 0.25, 0.25, 0], ["Li", "8f", 0.193, 0.4986, 0.7589], ["Ti", "8f", 0.0838, 0.2649, 0.0326], ["S", "8f", 0.0859, 0.2965, 0.6766], ["S", "8f", 0.1147, 0.2802, 0.2487], ["S", "8f", 0.1287, 0.0537, 0.0075], ["S", "8f", 0.1789, 0.4374, 0.0502]], "relaxed_in": "r²SCAN", "starting_structure": "a calculated one from the Materials Project"}, "ground_state": {"method": "r²SCAN", "program": "dft", "energy_above_hull_meV_per_atom": 0, "magnetic_order": "none"}, "run_times": {"this_property": ["r²SCAN single point with band energies, 5 runs (36 atoms, 16 k-points): from 18 s (bands at 32 k-points) to 72 s (bands at 320 k-points) on 16 vCPUs (AMD EPYC), summing to 3.6 min.", "BoltzTraP2, band interpolation and Boltzmann transport (36 atoms, 16 bands, 366 irreducible k-points): 5 s on 4 vCPUs (AMD EPYC).", "Together these used 59 vCPU-minutes."]}}